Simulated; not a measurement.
{"formula": "BaV2F6", "space_group": "P-31m", "property": "altermagnetism and spin splitting", "method": {"name": "r²SCAN+U (U = 1 eV on V)", "program": "dft", "known_error": "Its classing of a given order agreed with a second analysis for all 137 antiferromagnets in our tests, so it is as sure as the calculated order and structure."}, "notes": ["The remaining notes are on the crystal's structure and ground state.", "In our tests on five chlorides and bromides, the gap in r²SCAN with a U was up to 1.5 eV too narrow. We have tested no fluoride, whose gap may be several eV too narrow.", "r²SCAN+U can choose the wrong magnetic order, or give one to a crystal that really has none."], "values": {"is_altermagnet": false, "largest_spin_moment_within_a_sphere_μB": 2.28}, "structure": {"cell": {"a": 5.463, "c": 5.656}, "sites": [["Ba", "1a", 0, 0, 0], ["V", "2d", "1/3", "2/3", 0.5], ["F", "6k", 0.3648, 0, 0.2957]], "relaxed_in": "r²SCAN+U (U = 1 eV on V)", "starting_structure": "a calculated one from the Alexandria database"}, "ground_state": {"method": "r²SCAN+U", "program": "dft", "energy_above_hull_meV_per_atom": 27, "magnetic_order": "antiferromagnetic"}, "notes_on_the_results": {"notes": ["In the calculated order, spins are opposed in all of the V–V pairs at 3.15 Å. The real crystal's pattern can be another.", "It isn't an altermagnet, since an inversion takes one spin's atoms to the other's, which makes the two spins' bands the same at every k-point. None of the orders that were searched is one."]}}